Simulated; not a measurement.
{"series": "RuCl2(CO)2* → RuCl2(CO)* + CO*, on the clean faces of conductors", "what_changes": "the face", "about": "These values are gathered from the members' own records, and the series may have further members that aren't given here. A pair of members is compared in the methods that have both. The methods disagree on it if two put it in opposite orders, each by more than any stated margin, and it's otherwise too close to tell if one is within that margin. Signs are counted likewise. A percentage is null where the mean size is within the margin. Agreement between methods doesn't show that they're right.", "quantities": [{"quantity": "the reaction's energy, in eV", "methods_and_checks": ["Plane-wave PAW DFT. rev-vdW-DF2 made the structures and vibrations, from starts that learned potentials proposed, and r²SCAN+rVV10, optB88-vdW and RPBE are single points on those structures. optB88-vdW is close kin to rev-vdW-DF2, so their agreement shows little, and RPBE has no dispersion, so it binds large fragments too weakly. A star marks what is adsorbed. Each fragment is alone in its cell on a clean face, where a film that grows is crowded and rough. Energies are electronic, with no zero-point energy unless they say so. Against 9 binding energies of H, O and small molecules on Ru, Rh and Ir, derived from measurements, the mean absolute error was 0.33 eV (29% of the mean size) in rev-vdW-DF2, 0.49 (43%) in r²SCAN+rVV10, 0.33 (29%) in optB88-vdW and 0.29 (25%) in RPBE. In rev-vdW-DF2, all of them were too strong. RPBE's error is mostly that of NH₃ and two alkanes, which it binds too weakly or not at all. In rev-vdW-DF2, 7 differences between them of over 0.2 eV (0.61 on average) were 25% off, and 100% had the right sign. So rev-vdW-DF2 missed our pass mark (0.2 eV and 25%, with differences under 50% off and 85% right in sign). Trends between faces are barely tested. No measured case had a halogen, a precursor or a large ligand, or was on Mo or a compound. In all 26 whole reactions that were checked against tabulated enthalpies (of metal halides, carbonyls and RuO₄), all four methods put the way from the gaseous precursor to the film too far uphill, by a mean 1.6 to 1.9 eV a molecule (47% to 57% of the mean size). Their spread doesn't show this error, and how it's shared among the steps is unknown."], "members": [{"member": "CsCl-type RuSi(110)", "rev-vdW-DF2": 0.02, "r²SCAN+rVV10": -0.06, "optB88-vdW": 0.02, "RPBE": -0.31}, {"member": "Ru(0001)", "rev-vdW-DF2": 0.32, "r²SCAN+rVV10": 0.33, "optB88-vdW": 0.36, "RPBE": 0.26}, {"member": "RuAl(100)", "rev-vdW-DF2": 0.82, "r²SCAN+rVV10": 0.96, "optB88-vdW": 0.69, "RPBE": 0.53}, {"member": "RuAl(110)", "rev-vdW-DF2": 0.0, "r²SCAN+rVV10": 0.15, "optB88-vdW": -0.1, "RPBE": -0.29}], "agreement": {"margin": 0.05, "all methods but RPBE": {"on_each_member's_sign": {"agree": 2, "disagree": 1, "too_close_to_tell": 1}, "on_each_pair's_order": {"agree": 5, "disagree": 1}}, "all methods": {"on_each_member's_sign": {"agree": 2, "disagree": 1, "too_close_to_tell": 1}, "on_each_pair's_order": {"agree": 5, "disagree": 1}}, "r²SCAN+rVV10 against rev-vdW-DF2": {"on_each_member's_sign": {"agree": 2, "disagree": 0, "too_close_to_tell": 2}, "on_each_pair's_order": {"agree": 5, "disagree": 0, "too_close_to_tell": 1}, "mean_difference": 0.055, "mean_absolute_difference_as_percent_of_the_mean_size": 32.8, "mean_absolute_difference_in_changes_between_members_as_percent_of_their_mean_size": 29.7}, "optB88-vdW against rev-vdW-DF2": {"on_each_member's_sign": {"agree": 2, "disagree": 0, "too_close_to_tell": 2}, "on_each_pair's_order": {"agree": 5, "disagree": 0, "too_close_to_tell": 1}, "mean_difference": -0.0475, "mean_absolute_difference_as_percent_of_the_mean_size": 23.3, "mean_absolute_difference_in_changes_between_members_as_percent_of_their_mean_size": 22.1}, "RPBE against rev-vdW-DF2": {"on_each_member's_sign": {"agree": 2, "disagree": 0, "too_close_to_tell": 2}, "on_each_pair's_order": {"agree": 5, "disagree": 0, "too_close_to_tell": 1}, "mean_difference": -0.242, "mean_absolute_difference_as_percent_of_the_mean_size": 83.6, "mean_absolute_difference_in_changes_between_members_as_percent_of_their_mean_size": 29.3}}}, {"quantity": "the barrier, as the rise from the reactants to the highest of them, the top and the products, in eV", "methods_and_checks": ["Plane-wave PAW DFT. rev-vdW-DF2 made the structures and vibrations, from starts that learned potentials proposed, and r²SCAN+rVV10, optB88-vdW and RPBE are single points on those structures. optB88-vdW is close kin to rev-vdW-DF2, so their agreement shows little, and RPBE has no dispersion, so it binds large fragments too weakly. A star marks what is adsorbed. Each fragment is alone in its cell on a clean face, where a film that grows is crowded and rough. Energies are electronic, with no zero-point energy unless they say so. Against 15 barriers of small molecules on Ru, Rh, Ir and NiAl, derived from measurements (three are those of functionals that match molecular beams, one of them RPBE), the mean absolute error was 0.41 eV (46% of the mean size) in rev-vdW-DF2, 0.50 (55%) in r²SCAN+rVV10, 0.35 (39%) in optB88-vdW and 0.16 (18%) in RPBE. On average rev-vdW-DF2 put the 7 from the gas 0.56 eV (77%) too low, the 5 splittings on the surface 0.29 eV (31%) too low and the 3 recombinations 0.28 eV (22%) too high. In rev-vdW-DF2, 29 differences between them of over 0.2 eV (0.87 on average) were 58% off, and 86% had the right sign. So rev-vdW-DF2 missed our pass mark (0.2 eV and 25%, with differences under 50% off and 85% right in sign). RPBE met it. Trends between faces are barely tested. No measured case had a halogen, a precursor or a large ligand, or was on Mo or a silicide. In all 26 whole reactions that were checked against tabulated enthalpies (of metal halides, carbonyls and RuO₄), all four methods put the way from the gaseous precursor to the film too far uphill, by a mean 1.6 to 1.9 eV a molecule (47% to 57% of the mean size). Their spread doesn't show this error, and how it's shared among the steps is unknown."], "members": [{"member": "CsCl-type RuSi(110)", "note": "Further bonds part past its top.", "rev-vdW-DF2": 0.74, "r²SCAN+rVV10": 0.79, "optB88-vdW": 0.72, "RPBE": 0.64}, {"member": "Ru(0001)", "rev-vdW-DF2": 0.51, "r²SCAN+rVV10": 0.54, "optB88-vdW": 0.52, "RPBE": 0.52}, {"member": "RuAl(100)", "rev-vdW-DF2": 1.37, "r²SCAN+rVV10": 1.55, "optB88-vdW": 1.25, "RPBE": 1.17}, {"member": "RuAl(110)", "rev-vdW-DF2": 0.32, "r²SCAN+rVV10": 0.42, "optB88-vdW": 0.26, "RPBE": 0.24}], "agreement": {"margin": 0.05, "all methods but RPBE": {"on_each_member's_sign": {"agree": 4, "disagree": 0}, "on_each_pair's_order": {"agree": 6, "disagree": 0}}, "all methods": {"on_each_member's_sign": {"agree": 4, "disagree": 0}, "on_each_pair's_order": {"agree": 6, "disagree": 0}}, "r²SCAN+rVV10 against rev-vdW-DF2": {"on_each_member's_sign": {"agree": 4, "disagree": 0}, "on_each_pair's_order": {"agree": 6, "disagree": 0}, "mean_difference": 0.09, "mean_absolute_difference_as_percent_of_the_mean_size": 12.2, "mean_absolute_difference_in_changes_between_members_as_percent_of_their_mean_size": 14.8}, "optB88-vdW against rev-vdW-DF2": {"on_each_member's_sign": {"agree": 4, "disagree": 0}, "on_each_pair's_order": {"agree": 6, "disagree": 0}, "mean_difference": -0.0475, "mean_absolute_difference_as_percent_of_the_mean_size": 7.1, "mean_absolute_difference_in_changes_between_members_as_percent_of_their_mean_size": 12.7}, "RPBE against rev-vdW-DF2": {"on_each_member's_sign": {"agree": 4, "disagree": 0}, "on_each_pair's_order": {"agree": 6, "disagree": 0}, "mean_difference": -0.0925, "mean_absolute_difference_as_percent_of_the_mean_size": 13.3, "mean_absolute_difference_in_changes_between_members_as_percent_of_their_mean_size": 19.2}}}]}